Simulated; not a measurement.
{"formula": "Cs2Pb(SO4)2", "space_group": "R-3m", "property": "relaxed structure and formation energy", "method": {"name": "r²SCAN", "program": "dft", "known_error": "On oxides and halides in our tests, it missed measured formation enthalpies by 0.07 eV per atom and volumes by 1% on average. Its competing phases and elements may have used any of our builds. Put on one zero, their energies agreed within 0.13 meV per atom in nine of ten, but about one magnetic run in fifty ended in another state."}, "notes": ["A learned potential took the relaxation's first steps, and DFT finished it. No distortion of lower symmetry was looked for, except any that an order of spins or orbitals brings, so the crystal may be unstable against one.", "The values with spin–orbit coupling rest on a further run, with no atom moved. All the others leave it out. In our tests on four compounds of Pb, formation energies lay 0.12 eV per atom below measured enthalpies on average without the coupling, and 0.03 below with it.", "The hull is built from a list of measured and predicted phases of these elements, in the same method. Most of those were relaxed by a learned potential and then loosely by DFT, which in a few left the potential's cell as it was.", "Without spin–orbit coupling, which lowers free atoms of Tl, Pb, Bi and Po, the cohesive energy is too high.", "A label such as O1 counts that element's sites, in the structure's order.", "The formation energy is relative to bcc Cs, fcc Pb, orthorhombic S₈ and O₂ molecules.", "Our list of phases has no other structure of this formula, so none was compared.", "The gap in r²SCAN is typically 20 to 30% too narrow, by our tests.", "With spin–orbit coupling a gap in r²SCAN is usually too narrow, so it needn't be nearer the real one than the gap without."], "structure": {"cell": {"a": 5.715, "c": 23.186}, "sites": [["Cs", "6c", 0, 0, 0.203], ["Pb", "3a", 0, 0, 0], ["S", "6c", 0, 0, 0.3916], ["O", "6c", 0, 0, 0.3284], ["O", "18h", 0.1417, 0.8583, 0.5861]], "relaxed_in": "r²SCAN", "before_relaxation": {"source": "a calculated one, made by putting other elements into a structure from the Materials Project or the Crystallography Open Database and relaxing it with the learned potential PET-OMat", "space_group": "R-3m", "cell": {"a": 5.808, "c": 23.781}, "sites": [["Cs", "6c", 0, 0, 0.2064], ["Pb", "3a", 0, 0, 0], ["S", "6c", 0, 0, 0.3901], ["O", "6c", 0, 0, 0.3281], ["O", "18h", 0.1406, 0.8594, 0.5879]]}}, "values": {"formation_energy_eV_per_atom": -1.822, "energy_above_hull_meV_per_atom": 11, "cohesive_energy_eV_per_atom": 4.35, "band_gap_eV": 4.91, "gap_is_direct": false, "least_direct_gap_eV": 5.01, "density_g_per_cm3": 5.05, "volume_Å3_per_atom": 16.81, "magnetic_order": "none", "formation_energy_with_spin_orbit_eV_per_atom": -1.793, "band_gap_with_spin_orbit_eV": 4.06, "least_direct_gap_with_spin_orbit_eV": 4.28, "dimensions_of_bonding": 3, "is_polar": false, "nearest_neighbours_Å": {"S–O": 1.47, "Pb–O": 2.66, "Cs–O": 2.91}, "neighbours": {"Cs": "10 O (1 at 2.91, 6 at 3.09 and 3 at 3.42 Å)", "Pb": "6 O at 2.66 Å [PbO₆ octahedron, angles 76 to 104°]", "S": "4 O (1 at 1.47 and 3 at 1.49 Å)", "O1": "1 S at 1.47 Å and 1 Cs at 2.91 Å", "O2": "1 S at 1.49 Å, 1 Pb at 2.66 Å (S–O–Pb 115°) and 3 Cs (2 at 3.09 and 1 at 3.42 Å)"}, "shortest_distances_of_other_pairs_Å": {"Cs–S": 3.7, "Cs–Cs": 3.7}, "lowest_mixture_of_other_formulas": [{"formula": "Cs2SO4", "space_group": "Pnma", "share_of_atoms": 0.538, "formation_energy_eV_per_atom": -2.043, "structure_is_from": "the Materials Project"}, {"formula": "PbSO4", "space_group": "Pnma", "share_of_atoms": 0.462, "formation_energy_eV_per_atom": -1.587}], "energy_above_that_mixture_meV_per_atom": 11}, "notes_on_the_results": {"notes": ["Through its 6 O, Pb shares corners with 6 S. Through its 4 O, S shares corners with 3 Pb. That count leaves out Cs.", "No moments survive from a start with parallel spins.", "The band gap is indirect, from a point near k = (0.33, 0.34, 0.21) to the zone-boundary point k = (0.5, 0, 0.5). The least direct gap lies at the zone-boundary point k = (0.5, 0, 0.5). Here k is in the reciprocal axes of the conventional cell."]}, "run_times": {"relaxation_and_ground_state": ["The learned potential PET-MAD, first guess at the structure, which DFT may not use (13 atoms): 11 s on 4 vCPUs (AMD EPYC).", "r²SCAN single point, 2 runs (13 atoms): 7 s (49 k-points, spin-polarised) and 8 s (36 k-points) on 4 vCPUs.", "r²SCAN relaxation (13 atoms, 49 k-points, 8 steps): 21 s on 4 vCPUs (AMD EPYC).", "r²SCAN relaxation (13 atoms, 196 k-points, 2 steps): 12 s on 16 vCPUs (Intel Xeon).", "r²SCAN single point with band energies, 3 runs (13 atoms, 49 k-points): from 5 s (bands at 15 k-points) to 11 s (bands at 50 k-points) on 4 vCPUs (AMD EPYC), summing to 24 s.", "r²SCAN+SOC single point with band energies, 2 runs (13 atoms, 36 k-points): 8 s (bands at 11 k-points) and 9 s (with a search for the band edges over many further k-points) on 16 vCPUs (Intel Xeon).", "Together these used 12 vCPU-minutes."]}}